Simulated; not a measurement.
{"formula": "La2O2S", "space_group": "P-3m1", "property": "spin–orbit splittings at the band edges", "method": {"name": "r²SCAN with spin–orbit coupling", "program": "dft", "known_error": "In our tests on 11 semiconductors with no atom heavier than tellurium, r²SCAN's split-off energies were typically 5% under the measured ones (in Carrier and Wei, arXiv:cond-mat/0403409), while its gaps are usually too narrow, and its spin splittings have had only one test against measurement (Sakano et al., arXiv:1205.3005)."}, "notes": ["The bands, and so the gap, were made self-consistent with spin–orbit coupling, with no atom moved.", "The crystal has an inversion, which with time reversal keeps every level twofold, so no band's spins are split.", "The remaining notes are on the crystal's structure and ground state.", "The gap in r²SCAN is typically 20 to 30% too narrow, by our tests."], "structure": {"cell": {"a": 4.059, "c": 6.962}, "sites": [["La", "2d", "1/3", "2/3", 0.2807], ["O", "2d", "1/3", "2/3", 0.6277], ["S", "1a", 0, 0, 0]], "relaxed_in": "r²SCAN", "starting_structure": "a measured one from the Crystallography Open Database"}, "values": {"r²SCAN_gap_without_the_coupling_eV": 3.38, "r²SCAN_gap_with_the_coupling_eV": 3.34, "valence_top_at": "A", "conduction_bottom_at": "K", "valence_spin_splitting_meV": 0, "valence_spin_splitting_coefficient_α_eV_Å": 0, "conduction_spin_splitting_meV": 0, "conduction_spin_splitting_coefficient_α_eV_Å": 0}, "ground_state": {"method": "r²SCAN", "program": "dft", "energy_above_hull_meV_per_atom": 0, "magnetic_order": "none"}, "notes_on_the_results": {"notes": ["Without the coupling, neither edge is a threefold level that lies clear of the other bands, so no split-off energy is given."]}, "run_times": {"this_property": ["r²SCAN+SOC single point with band energies (5 atoms, 144 k-points, with a search for the band edges): 11 s on 16 vCPUs (AMD EPYC)."]}}